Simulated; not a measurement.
{"formula": "Ni5SnSb", "space_group": "P4/mmm", "property": "Bader charges", "method": {"name": "r²SCAN, with Bader's analysis of the density", "program": "our DFT code", "known_error": "In our tests on over 100 crystals, our DFT code's and VASP's mean charges of an element differed by 0.01 e in the median, and by about 0.3 e at most, in perchlorates, where our DFT code's match a calculation with all the electrons."}, "notes": ["A Bader charge is not an oxidation state: in a salt it's usually smaller, and in an alloy it also counts how the atoms share the space.", "Our own script averages the atoms' charges, and gives any maximum of the density on a bond between two like atoms of a non-metal or metalloid to those atoms.", "Electrons between the atoms, as in an electride, count as an atom's unless the density has a maximum there.", "The values leave out spin–orbit coupling."], "values": {"mean_charges_e": {"Ni": -0.14, "Sn": 0.54, "Sb": 0.19}, "mean_basin_volumes_Å3": {"Ni": 12.5, "Sn": 14.9, "Sb": 20.0}}, "structure": {"cell": {"a": 3.716, "c": 7.037}, "sites": [["Ni", "1a", 0, 0, 0], ["Ni", "4i", 0, 0.5, 0.2564], ["Sn", "1c", 0.5, 0.5, 0], ["Sb", "1b", 0, 0, 0.5]], "relaxed_in": "r²SCAN", "starting_structure": "a calculated one from the Open Quantum Materials Database"}, "ground_state": {"method": "r²SCAN", "program": "our DFT code", "energy_above_hull_meV_per_atom": 61, "magnetic_order": "none"}, "run_times": {"this_property": ["Our DFT code, r²SCAN single point with Bader charges (7 atoms, 968 k-points): 26 s on 4 vCPUs (AMD EPYC)."]}}